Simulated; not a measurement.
{"what": "The least recoil energy that knocks N off a surface, as in sputtering and in the ion step of plasma atomic layer etching", "surface": "bare β-Si₃N₄(10-10)", "kick": "It's given to the N atom, along the outward normal.", "series": "Other records change the material, its ending, the modifier, its coverage, the kicked atoms or the angle.", "method": "Born–Oppenheimer molecular dynamics in plane-wave PAW DFT, with r²SCAN in VASP, a cutoff of 400 eV and no dipole correction. It has Γ alone, Gaussian smearing of 0.08 eV, whose free energy it follows, and the PAW files H, N and Si.", "search": "The kicked atoms are given one common velocity, and the rest start still, at 0 K. Velocity Verlet moves them on VASP's forces, with no thermostat and a time step that keeps each move under about 0.1 Å. As bonds stretch, the electrons are solved again from spin-polarised starts, and a lower state is taken. A trial near the threshold then goes back to about where that state became the lower. The energy that it still gains is added to the outward motion of the kicked atoms and their ligands. A trial ends once the leading atom has turned back, or has come clear, with whatever it carries, by 2.5 Å more than the covalent radii's sum and at least 4 Å, or by 0.8 Å less once it's over the whole slab and pulled by under 0.2 eV/Å. One that does neither in 1.6 ps or 700 steps, or that nears the slab's next image, counts as not leaving. One that is clear counts as leaving if it has energy to spare. That is its kinetic energy along the normal, less the binding that remains and the numerical drift of the total energy, of which a hot molecule, or one with atoms that weren't kicked, is charged only its rise's share. The binding comes from the slab and the fragment calculated apart, each neutral and as it stands. Kicks are tried until one that takes it off and one that doesn't lie within 6%. That assumes that a stronger kick never does less, which can fail where the atom runs into others or can take them with it. Where that seemed likely, a weaker kick was tried too.", "limits": "This is one site and one direction, and counts only the first flight. What leaves is taken to be neutral, and the electrons stay in their lowest state that was found. Their total spin is free to change, which a real flight may be too quick for, and would then cost more. There are no vibrations, which would spread the threshold, and no spin–orbit coupling, which would lower it for a heavy open-shell atom. It isn't the ion energy at which sputtering begins, since an ion passes on only part of its energy, and that has to be turned outwards.", "check_against_measurements": "Three thresholds in r²SCAN were checked against electron-beam damage. A threshold's largest part is the energy to free an atom, which was checked by 24 elements' cohesive energies, without zero-point or spin–orbit terms. In r²SCAN those are a mean of 0.36 eV (6%) off, and the differences between elements 0.51 eV (25%), of which 94% have the right sign. The three thresholds meet the marks that were set beforehand, and those differences miss theirs, of 20%. Neither check has a surface of this sort, so it's unchecked.", "slab": "H₁₂N₄₈Si₃₆, over 132 Å². The slab was cut from the bulk crystal, with six planes of Si. Its lowest layers are held at the bulk's places, and their cut bonds are capped with H. Its top was annealed with the learned potential PET-MAD-S 1.6, and r²SCAN+rVV10 then chose among several forms. This is the cleaved face, on which half of the threefold Si atoms have sunk towards a fourth N. It has states in the gap. Its lattice is r²SCAN+rVV10's, from our DFT code. Its free atoms were relaxed in r²SCAN in VASP, to a largest force of 0.03 eV/Å.", "threshold_in_r²SCAN": {"eV": 13.0, "between_eV": [12.82, 13.26], "found": "as the middle of those two kicks, to within 1.7%", "the_N_leaves_just_above_it_as": "N", "ratio_to_the_frozen_removal_energy": 1.33}, "the_kicked_atoms": {"about": "In r²SCAN, before the kick. Bonds are judged by distance, up to 1.25 times the covalent radii's sum, but none is counted between a compound's cations, and only one for an H on a non-metal. Bader's charges scatter by about 0.1 e between like atoms.", "kicked_mass_Da": 14.0, "depth_of_the_N_under_the_highest_atom_Å": 0.02, "bonds_to_the_rest_Å": {"N–Si": [1.65, 1.69, 1.8]}, "Bader_charges_e": {"the_kicked_N": -2.28, "mean_of_the_atoms_that_hold_it": {"Si": 2.98}}, "the_slab's_gap_on_these_k_points_eV": 1.9}, "frozen_removal_energy": {"about": "The energy to take the kicked atoms far away with every atom frozen, theirs and the slab's, as single points on the r²SCAN structure. The slab and the free atoms are each neutral, and each the lowest that a few starting spins led to. The other methods start from r²SCAN's electronic states, and only rVV10 has long-range dispersion. Nothing relaxes, so it's more than a desorption energy.", "eV": {"r²SCAN": 9.84, "r²SCAN+rVV10": 9.92, "PBEsol": 10.19, "RPBE": 9.24, "HSE06": 9.91}, "the_methods": "agree that it costs energy", "spread_eV": 0.95, "spread_%_of_r²SCAN's": 9.6, "moments_in_r²SCAN_μB": {"free N": 3, "the slab that is left": 1.0}}, "trials_in_r²SCAN": [{"kick_eV": 12.49, "outcome": "the N turned back", "after_fs": 94, "steps_calculated": 62, "highest_rise_Å": 2.94, "gained_by_changes_of_spin_state_eV": 0.1, "drift_of_the_total_energy_%_of_the_kick": 0.3}, {"kick_eV": 12.82, "outcome": "the N turned back", "after_fs": 103, "steps_calculated": 69, "highest_rise_Å": 3.29, "gained_by_changes_of_spin_state_eV": 0.1, "drift_of_the_total_energy_%_of_the_kick": 0.8}, {"kick_eV": 13.26, "outcome": "N leaves", "after_fs": 78, "steps_calculated": 63, "highest_rise_Å": 4.68, "kinetic_energy_along_the_normal_eV": 1.15, "binding_that_remains_eV": 0.01, "spare_eV": 1.16, "gained_by_changes_of_spin_state_eV": 0.11, "drift_of_the_total_energy_%_of_the_kick": -0.1}, {"kick_eV": 14.07, "outcome": "N leaves", "after_fs": 54, "steps_calculated": 50, "highest_rise_Å": 4.3, "kinetic_energy_along_the_normal_eV": 2.5, "binding_that_remains_eV": 0.02, "spare_eV": 2.4, "gained_by_changes_of_spin_state_eV": 0.15, "drift_of_the_total_energy_%_of_the_kick": 0.6}], "least_energy_of_a_particle_that_could_give_the_kick": {"about": "By the kinematics of one elastic head-on collision, from the r²SCAN threshold. They hold only for one direct hit from behind the atom, as by an electron that has crossed a thin foil, and aren't thresholds for a plasma's ions.", "an_ion_eV": {"He": 18.9, "Ne": 13.5, "Ar": 17.0, "Kr": 26.6, "Xe": 37.4}, "an_electron_keV": 77.4}, "tests_of_the_method": {"The frozen removal energy in r²SCAN on a shifted 2×2 mesh": {"eV": 9.86, "difference_eV": 0.02, "difference_%": 0.2}}, "structure": {"about": "In Å, with atoms counted from 0.", "cell": [[11.558, 0.0, 0.0], [-1.572, 11.451, 0.0], [0.0, 0.0, 20.4]], "symbols": ["Si", "Si", "Si", "Si", "Si", "Si", "N", "N", "N", "N", "N", "N", "N", "N", "N", "N", "N", "N", "N", "N", "N", "N", "N", "N", "Si", "Si", "Si", "Si", "Si", "Si", "Si", "Si", "Si", "Si", "Si", "Si", "N", "N", "N", "N", "N", "N", "N", "N", "N", "N", "N", "N", "Si", "Si", "Si", "Si", "Si", "Si", "Si", "Si", "Si", "Si", "Si", "Si", "N", "N", "N", "N", "N", "N", "N", "N", "N", "N", "N", "N", "N", "N", "N", "N", "N", "N", "Si", "Si", "Si", "Si", "Si", "Si", "H", "H", "H", "H", "H", "H", "H", "H", "H", "H", "H", "H"], "positions": [[8.683, 2.225, 3.477], [10.872, 0.317, 3.477], [6.495, 4.134, 3.477], [-0.071, 9.859, 3.477], [2.118, 7.951, 3.477], [4.306, 6.042, 3.477], [5.232, 0.477, 3.956], [5.848, 10.02, 3.956], [3.044, 2.386, 3.956], [8.037, 8.111, 3.956], [10.225, 6.203, 3.956], [0.855, 4.294, 3.956], [7.058, 2.571, 3.975], [9.247, 0.663, 3.975], [4.87, 4.48, 3.975], [9.863, 10.205, 3.975], [0.493, 8.297, 3.975], [2.681, 6.388, 3.975], [3.159, 9.145, 4.179], [5.348, 7.237, 4.179], [0.971, 11.054, 4.179], [7.536, 5.328, 4.179], [9.725, 3.42, 4.179], [0.355, 1.511, 4.179], [2.614, 10.729, 4.629], [4.802, 8.82, 4.629], [1.998, 1.186, 4.629], [6.991, 6.912, 4.629], [9.18, 5.004, 4.629], [-0.19, 3.095, 4.629], [6.138, 1.516, 4.997], [6.754, 11.059, 4.997], [3.95, 3.425, 4.997], [8.943, 9.15, 4.997], [-0.427, 7.242, 4.997], [1.761, 5.333, 4.997], [7.274, 0.606, 5.906], [7.871, 10.152, 5.908], [5.067, 2.518, 5.908], [10.079, 8.24, 5.906], [0.69, 6.335, 5.908], [2.898, 4.423, 5.906], [2.765, 10.876, 6.365], [4.775, 8.768, 6.477], [1.971, 1.134, 6.477], [7.142, 7.059, 6.365], [9.152, 4.951, 6.477], [-0.04, 3.242, 6.365], [4.003, 10.173, 7.406], [6.273, 8.195, 7.405], [3.468, 0.561, 7.405], [8.38, 6.356, 7.406], [10.65, 4.378, 7.405], [1.198, 2.539, 7.406], [7.385, 0.757, 7.652], [8.022, 10.279, 7.654], [5.218, 2.645, 7.654], [10.19, 8.391, 7.652], [0.841, 6.462, 7.654], [3.009, 4.574, 7.652], [6.977, 2.475, 7.877], [9.103, 0.493, 8.011], [4.726, 4.31, 8.011], [9.781, 10.109, 7.877], [0.349, 8.127, 8.011], [2.6, 6.292, 7.877], [3.025, 9.003, 8.37], [5.243, 7.069, 8.367], [0.866, 10.886, 8.367], [7.402, 5.186, 8.37], [9.62, 3.252, 8.367], [0.22, 1.369, 8.37], [4.875, 11.108, 8.384], [7.077, 9.187, 8.387], [4.272, 1.552, 8.387], [9.252, 7.291, 8.384], [-0.105, 5.369, 8.387], [2.071, 3.474, 8.384], [1.408, 9.329, 8.309], [3.708, 7.549, 7.836], [-0.669, 11.366, 7.836], [5.785, 5.512, 8.309], [8.084, 3.732, 7.836], [10.162, 1.695, 8.309], [4.838, 0.961, 3.159], [5.454, 10.504, 3.159], [2.649, 2.87, 3.159], [7.642, 8.595, 3.159], [9.831, 6.686, 3.159], [0.461, 4.778, 3.159], [8.768, 2.326, 2.0], [10.956, 0.417, 2.0], [6.58, 4.234, 2.0], [0.014, 9.96, 2.0], [2.203, 8.051, 2.0], [4.391, 6.142, 2.0]], "held_atoms": [0, 1, 2, 3, 4, 5, 6, 7, 8, 9, 10, 11, 12, 13, 14, 15, 16, 17, 18, 19, 20, 21, 22, 23, 24, 25, 26, 27, 28, 29, 30, 31, 32, 33, 34, 35, 84, 85, 86, 87, 88, 89, 90, 91, 92, 93, 94, 95], "kicked_atoms": [66], "direction_of_the_kick": [0, 0, 1], "moves_of_over_0.2_Å_by_the_end_of_the_trial_at_13.26_eV": {"N 43": [0.41, 0.28, -0.19], "Si 48": [0.2, -0.02, -0.35], "Si 57": [0.22, 0.06, 0.02], "N 64": [0.15, 0.07, 0.31], "N 65": [-0.02, 0.02, 0.25], "N 66": [-1.72, -0.29, 4.68], "N 68": [0.14, -0.09, 0.24], "N 72": [-0.12, -0.15, -0.05], "N 75": [0.22, -0.04, -0.06], "Si 78": [-0.16, -0.11, 1.23], "Si 79": [-0.2, 0.14, 0.59], "Si 80": [0.15, -0.09, 0.22]}}, "run_times": ["r²SCAN relaxation in VASP (96 atoms): 489 s on 16 vCPUs (AMD EPYC).", "single point in VASP (r²SCAN), 6 runs (95 to 96 atoms): 79 to 720 s each on 16 vCPUs (AMD EPYC, Intel Xeon).", "single points of a free atom or molecule in VASP, in several spin states (r²SCAN) (1 atoms): 18 s on 16 vCPUs (AMD EPYC).", "a leg of a r²SCAN trajectory in VASP, 7 runs (96 atoms): 3,308 to 4,618 s each on 16 vCPUs (AMD EPYC, Intel Xeon).", "single points in VASP (r²SCAN, r²SCAN+rVV10, PBEsol, RPBE), 2 runs (95 to 96 atoms): 97 to 204 s each on 16 vCPUs (AMD EPYC).", "single points of a free atom or molecule in VASP, in several spin states (r²SCAN, r²SCAN+rVV10, PBEsol, RPBE) (1 atoms): 28 s on 16 vCPUs (AMD EPYC).", "r²SCAN single point in VASP, with Bader's charges by critic2 (96 atoms): 90 s on 16 vCPUs (AMD EPYC).", "single points in VASP (r²SCAN, HSE06), 2 runs (95 to 96 atoms): 247 to 702 s each on 16 vCPUs (AMD EPYC).", "single points of a free atom or molecule in VASP, in several spin states (r²SCAN, HSE06) (1 atoms): 52 s on 16 vCPUs (AMD EPYC)."]}